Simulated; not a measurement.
{"formula": "Ni2AuGa2", "space_group": "P4/mbm", "property": "optical response and colour of a metal", "method": {"name": "r²SCAN", "program": "dft", "known_error": "In our tests on 21 metals, its reflectance near 633 nm missed the measured one by 4 percentage points in the median, but by 19 to 28 in copper, TiN and AuAl₂, and in an earlier test by 38 in VN."}, "notes": ["The spectrum is that of independent particles, without local fields or spin–orbit coupling. The free electrons' damping isn't calculated, but taken as 0.1 eV. The transitions between bands are smeared by 0.1 eV, and their lifetimes, which would smooth peaks and dips, are left out.", "A reflectance is a flat surface's at normal incidence, and the colour is that of its mirror reflection in daylight. They and ε are means over polarisations. The film is free-standing and has that mean ε, and the sunlight is AM1.5G. The sphere is far smaller than the wavelength, and a value for a range is a mean over photon energy.", "r²SCAN puts the filled d bands of Au too high, so any transitions from them begin too low, in a true metal by some tenths of an eV.", "The lowest plasmon is taken as the first energy at which ε₁ rises through zero with an ε₂ under 2, or under 5 if that zero is sharp. The strongest peak of energy loss can lie far higher. Over 8 eV ε₁ often grazes zero, so the plasmon can be many eV wide, and another zero could have counted. Its energy hasn't been tested against measurement."], "values": {"unscreened_plasma_energy_of_free_electrons_eV": 5.21, "least_unscreened_plasma_energy_over_polarisations_eV": 4.94, "polarisation_of_plasmon_and_onset": "along c", "lowest_plasmon_eV": 14.22, "interband_onset_eV": null, "reflectance_percent": {"450 nm": 51, "550 nm": 55, "633 nm": 55, "650 nm": 56}, "permittivity_at_633_nm": {"ε1": 1.6, "ε2": 24}, "interband_ε2": {"0.5 eV": 33, "0.75 eV": 28, "1 eV": 19, "1.25 eV": 15, "1.5 eV": 16, "2 eV": 23, "3 eV": 13, "5 eV": 11}, "colour_CIELAB": {"L*": 79, "a*": -1, "b*": 3, "C*": 3}, "sunlight_absorbed_by_an_opaque_piece_percent": 43, "daylight_through_a_10_nm_film_percent": 21, "width_of_hyperbolic_range_eV": 0.0, "absorption_of_a_small_sphere_in_water_um2_per_um3": {"400 to 700 nm": 15, "700 to 1350 nm": 6.5}, "mean_interband_ε2_from_800_to_2500_nm": 21}, "structure": {"cell": {"a": 6.931, "c": 2.767}, "sites": [["Ni", "4g", 0.1331, 0.6331, 0], ["Au", "2a", 0, 0, 0], ["Ga", "4h", 0.3374, 0.8374, 0.5]], "relaxed_in": "r²SCAN", "starting_structure": "a calculated one from the Alexandria database"}, "ground_state": {"method": "r²SCAN", "program": "dft", "energy_above_hull_meV_per_atom": 66, "magnetic_order": "none"}, "notes_on_the_results": {"notes": ["The free electrons' plasma energy is 5.21 eV (4.9 across c and 5.7 along c). The plasmon is given for light polarised along c, where the crystal conducts best. That polarisation's ε₁ first rises through zero at 1.35 eV, but with an ε₂ of 9.7 that is too damped to count as a plasmon. The lowest zero that is sharp, or has little loss, is the plasmon at 14.22 eV.", "Up to 8 eV, the mean ε₂ of the transitions between bands has a local peak of 26 at 1.8 eV. For light polarised along c, the ε₂ of the transitions between bands is already over 1 at 0.3 eV, the lowest energy that is looked at, so no onset is given. A clear window, in which it stays under 1 just above the plasmon, is looked for only where the plasmon lies under 5 eV.", "Between 0.5 and 5 eV, a small sphere of it in water absorbs with its most prominent peak at 1.30 eV, where its cross-section for each volume is 9.5 μm² per μm³ and ε is −2.1 + 9.8i for the polarisation that absorbs most. By 5 eV that cross-section has risen further, to 45. The sphere's plasmon needs ε₁ near −3.5 and a small ε₂.", "From 2.11 eV to 3.03 eV, ε₁ is negative for one polarisation and positive for another, and that is the widest of several such stretches. But to count as hyperbolic it has to be larger in size than ε₂ in both, and no such range is 0.05 eV wide. Within that stretch it comes nearest at 2.48 eV, where ε is −3.7 + 18i across c and 3.9 + 18i along c."]}, "run_times": {"this_property": ["r²SCAN single point with independent-particle optics (10 atoms, 450 k-points, 225-point k-mesh for the optics, 144 bands, k·p interpolation between the k-points): 85 s on 4 vCPUs (AMD EPYC)."]}}